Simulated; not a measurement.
{"formula": "Ga6Al7", "space_group": "C2/m", "property": "optical response and colour of a metal", "method": {"name": "r²SCAN", "program": "dft", "known_error": "In our tests on 21 metals, its reflectance near 633 nm missed the measured one by 4 percentage points in the median, but by 19 to 28 in copper, TiN and AuAl₂, and in an earlier test by 38 in VN."}, "notes": ["The spectrum is that of independent particles, without local fields or spin–orbit coupling. The free electrons' damping isn't calculated, but taken as 0.1 eV. The transitions between bands are smeared by 0.1 eV, and their lifetimes, which would smooth peaks and dips, are left out.", "A reflectance is a flat surface's at normal incidence, and the colour is that of its mirror reflection in daylight. They and ε are means over polarisations. The film is free-standing and has that mean ε, and the sunlight is AM1.5G. The sphere is far smaller than the wavelength, and a value for a range is a mean over photon energy.", "The lowest plasmon is taken as the first energy at which ε₁ rises through zero with an ε₂ under 2, or under 5 if that zero is sharp. The strongest peak of energy loss can lie far higher. Over 8 eV ε₁ often grazes zero, so the plasmon can be many eV wide, and another zero could have counted. Its energy hasn't been tested against measurement."], "values": {"unscreened_plasma_energy_of_free_electrons_eV": 8.94, "least_unscreened_plasma_energy_over_polarisations_eV": 8.31, "polarisation_of_plasmon_and_onset": "in the direction in which the crystal conducts best", "lowest_plasmon_eV": 14.45, "interband_onset_eV": null, "reflectance_percent": {"450 nm": 91, "550 nm": 90, "633 nm": 90, "650 nm": 90}, "permittivity_at_633_nm": {"ε1": -54, "ε2": 24}, "interband_ε2": {"0.5 eV": 273, "0.75 eV": 140, "1 eV": 88, "1.25 eV": 67, "1.5 eV": 46, "2 eV": 22, "3 eV": 6.4, "5 eV": 1.4}, "plasmonic_quality_−ε1/ε2_at_633_nm": 2.2, "colour_CIELAB": {"L*": 96, "a*": 0, "b*": 0, "C*": 0}, "sunlight_absorbed_by_an_opaque_piece_percent": 10, "daylight_through_a_10_nm_film_percent": 8, "width_of_hyperbolic_range_eV": 0.0, "absorption_of_a_small_sphere_in_water_um2_per_um3": {"400 to 700 nm": 2.7, "700 to 1350 nm": 0.78}, "mean_interband_ε2_from_800_to_2500_nm": 108}, "structure": {"cell": {"a": 9.503, "b": 5.391, "c": 9.656, "beta": 112.63}, "sites": [["Ga", "4i", 0.1432, 0, 0.4968], ["Ga", "4i", 0.3639, 0, 0.0253], ["Ga", "4i", 0.4393, 0, 0.3469], ["Al", "2a", 0, 0, 0], ["Al", "4i", 0.108, 0, 0.7735], ["Al", "8j", 0.156, 0.2512, 0.2584]], "relaxed_in": "r²SCAN", "starting_structure": "a calculated one from the Alexandria database"}, "ground_state": {"method": "r²SCAN", "program": "dft", "energy_above_hull_meV_per_atom": 143, "magnetic_order": "none"}, "notes_on_the_results": {"notes": ["The free electrons' plasma energy is 8.94 eV (9.4 along b, 9.1 at 13° from a and 8.3 at 10° from c). The plasmon is given for light polarised in the direction in which the crystal conducts best. With the transitions between bands, the lowest plasmon lies at 14.45 eV, where that polarisation's ε₁ rises through zero and ε₂, with the free electrons' part, is 0.06.", "For light polarised in the direction in which the crystal conducts best, the ε₂ of the transitions between bands is already over 1 at 0.3 eV, the lowest energy that is looked at, so no onset is given. A clear window, in which it stays under 1 just above the plasmon, is looked for only where the plasmon lies under 5 eV.", "At 633 nm, depending on the polarisation, the reflectance runs from 89 to 91%, a contrast of 2 points.", "The absorption of a small sphere of it in water has no strong, clear peak between 0.5 and 5 eV, but rises to 28 μm² per μm³ by 5 eV. The sphere's plasmon needs ε₁ near −3.5 and a small ε₂."]}, "run_times": {"this_property": ["r²SCAN single point with independent-particle optics (13 atoms, 256 k-points, 121 bands, k·p interpolation between the k-points): 63 s on 16 vCPUs (AMD EPYC)."]}}